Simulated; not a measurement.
{"material": "amorphous SiO₂/largely crystalline HfO₂ with an oxide layer of 75% Al and 25% Ge", "family": "dipole layers between amorphous silica and largely crystalline hafnia", "design": {"dopant": "Ge", "codopant": "Al", "share": 75}, "added_cations_1e14_per_cm2": {"Al": 5.44, "Ge": 1.81}, "method": "Learned potentials made this structure. NEP89 quenched the two films, and PET-MAD relaxed them, and then, with every mass set to 25 u, melted the middle of the stack at 5000 K, held it at 3200 K for 4.5 ps, cooled it to 1400 K in 9 ps and then to 100 K, and relaxed it. r²SCAN at 500 eV (PAW, Γ point, dipole correction) then relaxed it for up to 12 steps, towards 0.12 eV/Å. Atoms tagged 0 stayed where the potentials put them, and those tagged 2 moved as one body. The undoped stacks' and crystalline oxides' values were calculated beforehand in the DFT code, with the same PAW files. A threshold shift is the vacuum step of a blank, which is the same stack with a layer of HfO₂, less this stack's.", "check_against_measurements": "This method missed its check: for six elements, differences between mean shifts were 0.32 V off, where 0.25 was allowed and predicting no change gives 0.44. That supports a large change's direction, and not its size. The other quantities are unchecked. Measured with Al alone, in other stacks: +40 mV for each 10¹⁴/cm² (Suarez-Segovia et al., IEEE Electron Device Letters), and +0.12 V for 0.56 nm of its oxide (Zheng et al., IEEE Transactions on Electron Devices, 2022). No measured shift was compared for Ge.", "limits": "There is no silicon channel, gate metal or fixed charge, and the layer was put at the interface by hand. The potentials have no explicit long-range electrostatics. PET-MAD's energies favour large dipoles more than r²SCAN's do, so it probably exaggerates differences between layers. The slab's free faces can set its gap. The melt's height is fixed by an assumed volume for each oxide, which the added thickness mostly repeats.", "note": "This is one small glass. Its step scatters from glass to glass by 0.6 to 1.2 V, depending on the layer, so only the mean of many is a prediction. A state's shares are as the DFT code divides it among the atoms, and another division would give other shares.", "zero_of_the_shifts": "The blank only adds HfO₂ to HfO₂, which should shift nothing, yet its vacuum step lies 0.26 ± 0.05 V from that of the stack with no layer, for an unknown cause. So the zero of these shifts is unsure by about that much, and those from the blank were mostly more negative than the measured ones.", "threshold_shift_of_all_cells_V": {"mean": 0.224, "standard_error": 0.083, "cells": 125, "mean_from_the_stack_with_no_layer": 0.476}, "r2SCAN": {"vacuum_step_hafnia_less_silica_eV": -2.385, "slab_gap_eV": 3.724, "highest_filled_state_shares": {"O": 0.95, "Si": 0.04, "Hf": 0.0, "Al": 0.0, "Ge": 0.0}, "lowest_empty_state_shares": {"O": 0.39, "Si": 0.0, "Hf": 0.61, "Al": 0.0, "Ge": 0.0}, "threshold_shift_V": 0.836, "largest_force_left_eV_per_angstrom": 0.065, "dopants": {"Al": {"effective_coordination_number": 3.92, "oxygen_bond_angstrom": 1.766, "share_of_its_oxygens_on_Si": 0.47, "share_of_its_oxygens_on_Hf": 0.37}, "Ge": {"effective_coordination_number": 4.28, "oxygen_bond_angstrom": 1.801, "share_of_its_oxygens_on_Si": 0.25, "share_of_its_oxygens_on_Hf": 0.5}}, "Si_O_Si_bridges": 42, "oxygens_on_one_Si": 12, "O_O_bonds": 0}, "structure_from_the_learned_potentials": {"cell_angstrom": [10.5, 10.5, 29.0], "elements": "O O Si O O O O O O O Si O O O Si Si O O Si Si O O Si Si O O Si O Si Si O Si Si Si Si Si O Si Si O Si O Si O O O O O Si O O O O O O Si O O O O O O O Si O O Si O O O O O Hf O O Hf O O O O O Hf Hf Hf O Hf O O O O Hf O O O Hf O O Hf Hf O O O O O O O Hf O O O Hf Hf Hf O O O O O O O O Hf O O O Hf Hf Hf O Hf O Hf O O Hf O O O O Hf Hf Hf O O Al O O O O Al O O O O Al Al Ge O O Al O Ge O Al O", "tags": "010111010010110100001001011111000111000000000101000011110111110111111000211212212211112222212211112211211212211121122121221121121222211211221221111111111111111111111", "positions_angstrom": [[8.918, 8.432, 8.563], [3.404, 0.519, 12.428], [9.775, 1.052, 7.329], [7.815, 10.078, 10.228], [9.871, 8.885, 11.134], [5.595, 0.268, 11.226], [4.837, 8.443, 8.161], [7.595, 5.774, 14.117], [6.283, 1.078, 8.777], [0.777, 1.049, 6.742], [8.126, 10.364, 14.364], [5.702, 6.305, 5.732], [10.192, 1.299, 11.475], [5.119, 6.638, 10.158], [7.134, 6.383, 6.604], [9.441, 2.06, 12.753], [3.78, 4.45, 5.477], [2.109, 9.531, 5.617], [1.842, 8.138, 6.458], [5.511, 2.351, 8.131], [9.146, 9.292, 13.663], [2.535, 3.349, 7.431], [4.111, 5.93, 6.128], [8.118, 3.678, 10.666], [6.579, 3.515, 7.908], [1.005, 10.363, 13.066], [0.321, 1.81, 10.057], [0.815, 7.932, 13.02], [10.424, 9.197, 12.659], [8.563, 8.663, 10.168], [4.159, 5.885, 7.752], [8.142, 3.76, 7.63], [2.794, 3.078, 9.0], [8.996, 5.692, 14.881], [1.293, 4.318, 11.038], [1.011, 6.358, 12.962], [8.94, 2.442, 7.03], [2.239, 0.499, 6.315], [9.228, 8.556, 6.972], [8.087, 7.658, 6.203], [5.133, 6.892, 8.595], [8.111, 5.044, 6.605], [3.501, 2.99, 6.166], [4.367, 2.756, 9.2], [4.866, 2.257, 6.657], [8.935, 3.49, 12.105], [2.849, 6.98, 5.809], [0.715, 5.771, 11.454], [3.508, 9.333, 8.49], [3.264, 0.193, 7.596], [6.653, 6.576, 8.147], [2.259, 8.384, 8.027], [7.558, 7.496, 10.825], [0.185, 3.428, 10.224], [1.748, 3.591, 12.39], [4.202, 9.987, 11.481], [0.204, 7.961, 6.515], [2.488, 4.378, 9.926], [7.389, 2.225, 10.661], [5.511, 6.039, 12.436], [4.328, 8.567, 12.209], [10.466, 2.245, 14.027], [8.663, 4.085, 9.141], [6.779, 0.782, 10.278], [3.477, 9.726, 10.039], [7.102, 4.89, 10.92], [6.431, 6.323, 11.087], [1.892, 1.792, 9.561], [9.02, 4.298, 15.698], [9.102, 10.183, 6.72], [2.8, 1.732, 5.384], [9.939, 0.973, 8.949], [10.42, 8.128, 23.189], [5.188, 0.184, 19.964], [9.01, 6.811, 16.1], [6.92, 2.88, 23.192], [1.626, 5.39, 19.933], [1.673, 4.174, 23.563], [3.42, 1.405, 21.802], [4.961, 8.156, 19.558], [10.418, 9.38, 21.606], [3.42, 2.879, 23.19], [5.203, 1.483, 17.9], [0.086, 9.326, 19.412], [2.858, 2.028, 14.497], [8.65, 6.316, 17.957], [8.67, 1.734, 23.616], [3.42, 6.656, 21.804], [6.921, 6.655, 21.804], [8.668, 9.423, 23.564], [8.67, 5.543, 22.091], [8.679, 10.276, 19.817], [10.421, 6.658, 21.8], [1.669, 1.732, 23.614], [2.771, 9.059, 16.542], [7.025, 2.558, 17.886], [1.772, 7.395, 16.314], [0.07, 3.778, 19.583], [3.42, 8.129, 23.191], [5.17, 1.733, 23.615], [1.644, 10.476, 20.034], [10.285, 10.296, 17.756], [10.419, 1.406, 21.803], [5.09, 2.837, 19.529], [6.712, 9.654, 14.668], [5.171, 6.983, 23.616], [5.279, 6.682, 18.23], [6.919, 9.378, 21.607], [10.419, 4.13, 21.609], [10.209, 2.188, 17.07], [6.745, 9.333, 19.505], [8.554, 1.21, 18.058], [6.921, 8.128, 23.191], [10.212, 7.441, 18.773], [4.732, 8.227, 16.804], [5.166, 4.174, 23.564], [8.666, 4.175, 23.566], [3.44, 5.748, 18.062], [6.92, 1.406, 21.804], [8.914, 2.582, 19.524], [8.672, 6.982, 23.616], [5.17, 0.293, 22.091], [7.289, 7.708, 18.498], [1.777, 2.872, 19.38], [3.42, 4.129, 21.606], [3.421, 4.017, 19.308], [6.909, 3.929, 19.413], [1.669, 0.293, 22.088], [5.254, 5.358, 19.912], [5.17, 5.543, 22.091], [5.169, 9.423, 23.564], [8.668, 0.294, 22.091], [6.92, 4.128, 21.608], [1.544, 10.486, 15.607], [3.447, 9.606, 19.568], [1.668, 9.424, 23.562], [3.69, 9.552, 14.775], [8.644, 5.2, 19.84], [3.42, 9.378, 21.606], [10.42, 2.879, 23.192], [1.499, 6.476, 18.019], [1.669, 5.544, 22.091], [1.669, 6.983, 23.616], [4.917, 4.24, 14.784], [0.02, 0.663, 16.154], [2.116, 8.379, 18.643], [5.218, 1.532, 15.901], [8.197, 1.143, 13.313], [6.82, 0.049, 17.939], [5.32, 8.735, 15.116], [6.796, 5.303, 17.85], [1.504, 3.99, 15.546], [0.039, 4.915, 17.818], [2.601, 6.198, 13.246], [0.009, 3.765, 16.348], [1.496, 3.162, 14.025], [4.166, 2.879, 15.553], [3.843, 3.098, 17.338], [10.358, 5.754, 13.96], [5.902, 5.555, 14.146], [3.598, 0.062, 17.82], [2.528, 0.24, 13.924], [8.811, 0.394, 15.771], [4.078, 7.054, 12.971], [5.043, 7.105, 14.516]]}, "structure_after_r2SCAN": {"cell_angstrom": [10.5, 10.5, 29.0], "elements": "O O Si O O O O O O O Si O O O Si Si O O Si Si O O Si Si O O Si O Si Si O Si Si Si Si Si O Si Si O Si O Si O O O O O Si O O O O O O Si O O O O O O O Si O O Si O O O O O Hf O O Hf O O O O O Hf Hf Hf O Hf O O O O Hf O O O Hf O O Hf Hf O O O O O O O Hf O O O Hf Hf Hf O O O O O O O O Hf O O O Hf Hf Hf O Hf O Hf O O Hf O O O O Hf Hf Hf O O Al O O O O Al O O O O Al Al Ge O O Al O Ge O Al O", "tags": "010111010010110100001001011111000111000000000101000011110111110111111000211212212211112222212211112211211212211121122121221121121222211211221221111111111111111111111", "positions_angstrom": [[8.918, 8.432, 8.563], [3.512, 0.728, 12.305], [9.775, 1.052, 7.329], [7.901, 10.148, 10.213], [9.933, 8.934, 11.087], [5.681, 0.245, 11.212], [4.837, 8.443, 8.161], [7.674, 6.048, 14.026], [6.283, 1.078, 8.777], [0.777, 1.049, 6.742], [8.23, 10.494, 14.304], [5.702, 6.305, 5.732], [10.235, 1.374, 11.458], [5.136, 6.669, 10.159], [7.134, 6.383, 6.604], [9.514, 2.147, 12.718], [3.78, 4.45, 5.477], [2.109, 9.531, 5.617], [1.842, 8.138, 6.458], [5.511, 2.351, 8.131], [9.299, 9.464, 13.618], [2.535, 3.349, 7.431], [4.111, 5.93, 6.128], [8.125, 3.721, 10.664], [6.579, 3.515, 7.908], [1.157, 10.449, 12.898], [0.335, 1.845, 10.014], [0.927, 8.032, 12.934], [10.54, 9.302, 12.573], [8.607, 8.715, 10.15], [4.159, 5.885, 7.752], [8.142, 3.76, 7.63], [2.794, 3.078, 9.0], [9.086, 5.966, 14.754], [1.276, 4.399, 10.925], [1.08, 6.46, 12.813], [8.94, 2.442, 7.03], [2.239, 0.499, 6.315], [9.228, 8.556, 6.972], [8.087, 7.658, 6.203], [5.133, 6.892, 8.595], [8.111, 5.044, 6.605], [3.501, 2.99, 6.166], [4.367, 2.756, 9.2], [4.866, 2.257, 6.657], [9.003, 3.571, 12.079], [2.849, 6.98, 5.809], [0.75, 5.88, 11.308], [3.508, 9.333, 8.49], [3.264, 0.193, 7.596], [6.653, 6.576, 8.147], [2.259, 8.384, 8.027], [7.593, 7.566, 10.815], [0.2, 3.469, 10.119], [1.664, 3.669, 12.292], [4.235, 10.077, 11.432], [0.204, 7.961, 6.515], [2.508, 4.416, 9.873], [7.398, 2.27, 10.678], [5.571, 6.188, 12.414], [4.282, 8.691, 12.228], [10.574, 2.268, 14.033], [8.663, 4.085, 9.141], [6.829, 0.816, 10.263], [3.49, 9.77, 10.023], [7.131, 4.948, 10.932], [6.474, 6.393, 11.058], [1.91, 1.796, 9.57], [9.094, 4.622, 15.656], [9.102, 10.183, 6.72], [2.8, 1.732, 5.384], [9.939, 0.973, 8.949], [10.632, 8.475, 23.001], [5.39, 0.519, 19.778], [9.188, 7.14, 15.906], [7.132, 3.227, 23.004], [1.82, 5.729, 19.765], [1.885, 4.52, 23.376], [3.632, 1.752, 21.614], [5.169, 8.483, 19.4], [10.63, 9.726, 21.418], [3.632, 3.225, 23.002], [5.402, 1.782, 17.752], [0.295, 9.685, 19.194], [2.998, 2.259, 14.36], [8.839, 6.656, 17.77], [8.882, 2.081, 23.428], [3.632, 7.002, 21.616], [7.133, 7.002, 21.616], [8.88, 9.77, 23.376], [8.882, 5.889, 21.903], [8.886, 10.608, 19.621], [10.633, 7.004, 21.612], [1.881, 2.079, 23.426], [2.862, 9.408, 16.419], [7.209, 2.858, 17.721], [1.927, 7.709, 16.16], [0.251, 4.118, 19.411], [3.632, 8.476, 23.003], [5.382, 2.079, 23.427], [1.859, 10.81, 19.855], [10.536, 10.647, 17.548], [10.631, 1.753, 21.615], [5.285, 3.178, 19.356], [6.834, 9.76, 14.586], [5.383, 7.329, 23.428], [5.464, 7.005, 18.068], [7.131, 9.725, 21.419], [10.631, 4.476, 21.421], [10.325, 2.508, 16.866], [6.945, 9.646, 19.319], [8.746, 1.504, 17.872], [7.133, 8.474, 23.003], [10.385, 7.79, 18.58], [4.831, 8.522, 16.694], [5.378, 4.52, 23.376], [8.878, 4.522, 23.378], [3.63, 6.055, 17.895], [7.132, 1.752, 21.616], [9.103, 2.922, 19.336], [8.884, 7.329, 23.428], [5.382, 0.639, 21.903], [7.468, 8.032, 18.303], [1.958, 3.214, 19.222], [3.632, 4.476, 21.418], [3.61, 4.334, 19.12], [7.112, 4.253, 19.219], [1.881, 0.64, 21.9], [5.458, 5.696, 19.742], [5.382, 5.89, 21.903], [5.381, 9.77, 23.376], [8.88, 0.641, 21.903], [7.132, 4.474, 21.42], [1.657, 10.781, 15.415], [3.652, 9.923, 19.387], [1.88, 9.77, 23.374], [3.819, 9.816, 14.668], [8.848, 5.541, 19.655], [3.632, 9.724, 21.418], [10.632, 3.226, 23.004], [1.692, 6.807, 17.863], [1.881, 5.89, 21.903], [1.881, 7.329, 23.428], [5.045, 4.431, 14.657], [0.123, 1.059, 15.823], [2.3, 8.69, 18.5], [5.378, 1.76, 15.757], [8.252, 1.275, 13.267], [7.003, 0.349, 17.765], [5.384, 8.928, 14.993], [6.981, 5.623, 17.668], [1.588, 4.238, 15.376], [0.23, 5.252, 17.652], [2.656, 6.235, 13.108], [0.122, 4.106, 16.22], [1.587, 3.313, 13.938], [4.299, 3.078, 15.404], [4.001, 3.366, 17.179], [10.401, 5.88, 13.791], [5.998, 5.768, 14.098], [3.764, 0.386, 17.658], [2.632, 0.437, 13.778], [8.907, 0.605, 15.682], [4.107, 7.149, 12.93], [5.073, 7.27, 14.479]]}, "run_times": ["melt and quench of 2 cells with the learned potential PET-MAD, 64 runs (165 atoms): 2,256 to 6,742 s each on 4 vCPUs (AMD EPYC, Intel Xeon).", "r²SCAN relaxation, 128 runs (165 atoms): 96 to 715 s each on 16 vCPUs (AMD EPYC, Intel Xeon).", "HSE06 single point, 4 runs (165 atoms): 383 to 537 s each on 16 vCPUs (AMD EPYC)."]}